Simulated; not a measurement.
{"formula": "Ti4C3", "space_group": "R-3m", "property": "optical response and colour of a metal", "method": {"name": "r²SCAN", "program": "dft", "known_error": "In our tests on 21 metals, its reflectance near 633 nm missed the measured one by 4 percentage points in the median, but by 19 to 28 in copper, TiN and AuAl₂, and in an earlier test by 38 in VN."}, "notes": ["The spectrum is that of independent particles, without local fields or spin–orbit coupling. The free electrons' damping isn't calculated, but taken as 0.1 eV. The transitions between bands are smeared by 0.1 eV, and their lifetimes, which would smooth peaks and dips, are left out.", "A reflectance is a flat surface's at normal incidence, and the colour is that of its mirror reflection in daylight. They and ε are means over polarisations. The film is free-standing and has that mean ε, and the sunlight is AM1.5G. The sphere is far smaller than the wavelength, and a value for a range is a mean over photon energy.", "The lowest plasmon is taken as the first energy at which ε₁ rises through zero with an ε₂ under 2, or under 5 if that zero is sharp. The strongest peak of energy loss can lie far higher. Over 8 eV ε₁ often grazes zero, so the plasmon can be many eV wide, and another zero could have counted. Its energy hasn't been tested against measurement."], "values": {"unscreened_plasma_energy_of_free_electrons_eV": 2.87, "least_unscreened_plasma_energy_over_polarisations_eV": 2.38, "polarisation_of_plasmon_and_onset": "across c", "lowest_plasmon_eV": 12.4, "interband_onset_eV": null, "reflectance_percent": {"450 nm": 48, "550 nm": 45, "633 nm": 49, "650 nm": 49}, "permittivity_at_633_nm": {"ε1": 6.2, "ε2": 20}, "interband_ε2": {"0.5 eV": 35, "0.75 eV": 33, "1 eV": 29, "1.25 eV": 22, "1.5 eV": 21, "2 eV": 19, "3 eV": 15, "5 eV": 8.9}, "colour_CIELAB": {"L*": 74, "a*": 3, "b*": -1, "C*": 3}, "sunlight_absorbed_by_an_opaque_piece_percent": 49, "daylight_through_a_10_nm_film_percent": 27, "width_of_hyperbolic_range_eV": 0.0, "absorption_of_a_small_sphere_in_water_um2_per_um3": {"400 to 700 nm": 13, "700 to 1350 nm": 5.5}, "mean_interband_ε2_from_800_to_2500_nm": 28}, "structure": {"cell": {"a": 3.074, "c": 29.578}, "sites": [["Ti", "6c", 0, 0, 0.1223], ["Ti", "6c", 0, 0, 0.2927], ["C", "3a", 0, 0, 0], ["C", "6c", 0, 0, 0.4195]], "relaxed_in": "r²SCAN", "starting_structure": "a calculated one from the Open Quantum Materials Database"}, "ground_state": {"method": "r²SCAN", "program": "dft", "energy_above_hull_meV_per_atom": 57, "magnetic_order": "none"}, "notes_on_the_results": {"notes": ["The free electrons' plasma energy is 2.87 eV (3.1 across c and 2.4 along c). The plasmon is given for light polarised across c, where the crystal conducts best. That polarisation's ε₁ first rises through zero at 0.58 eV, but with an ε₂ of 35 that is too damped to count as a plasmon. The lowest zero that is sharp, or has little loss, is the plasmon at 12.40 eV.", "For light polarised across c, the ε₂ of the transitions between bands is already over 1 at 0.3 eV, the lowest energy that is looked at, so no onset is given. A clear window, in which it stays under 1 just above the plasmon, is looked for only where the plasmon lies under 5 eV.", "At 633 nm, depending on the polarisation, it reflects 47% across c and 54% along c, a contrast of 8 points by the unrounded values.", "The absorption of a small sphere of it in water has no strong, clear peak between 0.5 and 5 eV, but rises to 52 μm² per μm³ by 5 eV. The sphere's plasmon needs ε₁ near −3.5 and a small ε₂.", "From 4.81 eV to 5.63 eV, ε₁ is negative for one polarisation and positive for another, and that is the widest of several such stretches. But to count as hyperbolic it has to be larger in size than ε₂ in both, and no such range is 0.05 eV wide. Within that stretch it comes nearest at 5.26 eV, where ε is 1.7 + 9.1i across c and −1.6 + 8.8i along c."]}, "run_times": {"this_property": ["r²SCAN single point with independent-particle optics (7 atoms, 784 k-points, 78 bands, k·p interpolation between the k-points): 36 s on 4 vCPUs (AMD EPYC)."]}}